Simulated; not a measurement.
{"formula": "Sc5Ni4Ag", "space_group": "P4/mmm", "property": "orbital make-up of the electronic states", "method": {"name": "r²SCAN, with Löwdin's projections of the states", "program": "our DFT code", "known_error": "In our tests on 61 crystals, our DFT code and VASP agreed within 0.05 eV on a centre and 1 point on a share nine times in ten, but another choice of orbitals often changes a share by 10 to 60% of itself, and typically moves a centre by 0.1 eV, or by 0.3 for an early metal's d and 0.7 for a metal's p."}, "notes": ["Our DFT code projects the states on free atoms' orbitals, made orthogonal by Löwdin's method, and our own script averages over energy, so counts and shares are approximate.", "A shell's centre is the mean energy of the middle 80% of its filled states, over all its element's atoms, and its marks are the means around their 10% and 90% points. Its count includes its share of the bonds, so a formally empty shell has one too.", "Energies are from the Fermi level, and states are counted down to −12 eV, or −17 for Sc 3d. A shell may have gaps between its marks, so its centre is a mean and needn't be a level. Weight in a distant band can pull a mark far out, and the centre too.", "Densities of states are of both spins, and are converged to about 5%, except beside narrow peaks and in dips. Those at the Fermi level are averaged over about 0.1 eV, so beside a steep edge they take in its tail.", "The rest of the states lies in shells that aren't named, such as most elements' outer s, or in no orbital, as between the atoms. Most metals' empty p shells aren't projected on, so their neighbours' counts and shares take in part of that weight.", "The d shell of Sc is wide enough to take in part of the neighbours' states, so its weight in the filled states and at the Fermi level can be too high."], "structure": {"cell": {"a": 3.172, "c": 16.322}, "sites": [["Sc", "1a", 0, 0, 0], ["Sc", "2g", 0, 0, 0.1909], ["Sc", "2g", 0, 0, 0.3809], ["Ni", "2h", 0.5, 0.5, 0.0952], ["Ni", "2h", 0.5, 0.5, 0.2875], ["Ag", "1d", 0.5, 0.5, 0.5]], "relaxed_in": "r²SCAN", "starting_structure": "a calculated one from the Alexandria database"}, "values": {"filled_shells": {"Sc 3d": {"electrons_per_atom": 1.9, "centre_eV": -2.12, "lower_mark_eV": -4.0, "upper_mark_eV": -0.4}, "Ni 3d": {"electrons_per_atom": 8.9, "centre_eV": -2.14, "lower_mark_eV": -2.9, "upper_mark_eV": -1.3}, "Ag 4d": {"electrons_per_atom": 9.7, "centre_eV": -5.39, "lower_mark_eV": -5.9, "upper_mark_eV": -4.6}}, "states_at_the_fermi_level_per_eV_per_atom": 0.74, "mean_states_per_eV_per_atom_in_ranges_from_the_fermi_level": {"−1.5 to 0 eV": 0.61, "−0.3 to 0 eV": 0.64, "0 to 0.3 eV": 0.76, "0 to 1.5 eV": 1.0}, "shares_at_the_fermi_level_percent": {"Sc 3d": 43, "Ni 3d": 29, "Ag 4d": 1, "the rest": 27}, "states_at_the_fermi_level_per_eV_per_atom_of_its_element": {"Sc 3d": 0.64, "Ni 3d": 0.53, "Ag 4d": 0.053}}, "ground_state": {"method": "r²SCAN", "program": "our DFT code", "energy_above_hull_meV_per_atom": 2, "magnetic_order": "none"}, "notes_on_the_results": {"notes": ["Within 1.5 eV of the Fermi level the density of states, per eV and atom and averaged over about 0.1 eV, is highest (1.77) at +1.15 eV. It stays above half of that from +0.63 to +1.33 eV. Within 1.5 eV of the Fermi level it is lowest (0.39) at the upper end of that range."]}, "run_times": {"this_property": ["Our DFT code, r²SCAN single point with density of states (10 atoms, 363 k-points, 1,764-point k-mesh for the density of states): 17 s on 16 vCPUs (AMD EPYC)."]}}